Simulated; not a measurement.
{"formula": "Na2BaSnS4", "space_group": "I-42m", "property": "Mössbauer parameters", "of": {"nucleus": "119Sn"}, "method": {"name": "r²SCAN+rVV10", "program": "dft", "known_error": "In our tests its isomer shifts missed 27 measured ones by 0.12 mm/s on average, and its splittings were typically a quarter off, and too large for tin(II)."}, "notes": ["The parameters are for atoms at rest. Velocities are for the γ ray of 23.87 keV. The splitting has the sign of eQVzz, for the excited level's tabulated quadrupole moment Q of −132 mb (Stone, IAEA, INDC(NDS)-0833, 2021).", "The isomer shift is against CaSnO₃ or SnO₂, from the density at the nucleus by a straight line that is fitted to the measured shifts of 27 sites. How well it ranks similar crystals hasn't been tested.", "Spin–orbit coupling is left out, which can move the gradients at and beside Sn. In our tests it moved some heavy elements' by next to nothing, and Bi's in Bi₂Se₃ by over half.", "The remaining notes are on the crystal's structure and ground state.", "The gap in r²SCAN+rVV10 is typically 20 to 30% too narrow, by our tests."], "caution": "The crystal's structure or ground state is in some doubt; see the notes after the results.", "values": {"sites": {"Sn": {"isomer_shift_mm_per_s": 1.25, "quadrupole_splitting_mm_per_s": -0.14, "Vzz_1e21_V_per_m2": 1.65, "asymmetry": 0, "Vzz_axis": "along c"}}}, "structure": {"cell": {"a": 7.229, "c": 7.995}, "sites": [["Na", "4d", 0, 0.5, 0.25], ["Ba", "2a", 0, 0, 0], ["Sn", "2b", 0, 0, 0.5], ["S", "8i", 0.1947, 0.1947, 0.3325]], "relaxed_in": "r²SCAN+rVV10", "starting_structure": "a calculated one, made by putting other elements into a structure from the Materials Project or the Crystallography Open Database and relaxing it with the learned potential PET-OMat"}, "ground_state": {"method": "r²SCAN+rVV10", "program": "dft", "energy_above_hull_meV_per_atom": 13, "magnetic_order": "none"}, "notes_on_the_results": {"notes": ["By Löwdin's projections, Sn's valence shell holds 1.13 s and 2.00 p electrons, of which the p orbital along the axis of Vzz holds 0.66 electrons, and the two across it 0.67 each on average. These counts move charge from anions to cations, so they compare only between sites with like neighbours, and to about 0.03 electron. In our tests an imbalance of under 0.2 electron followed the gradient poorly. In a few test crystals an s electron was worth about +3.6 mm/s of shift, and a p electron −0.4.", "The remaining notes are on the crystal's structure and ground state.", "The crystal lies 13 meV per atom above another structure of this formula, one from our own calculations in space group I-42d."]}, "run_times": {"this_property": ["r²SCAN+rVV10 single point with electric field gradients (8 atoms, 192 k-points): 20 s on 4 vCPUs (Intel Xeon).", "r²SCAN+rVV10 single point (8 atoms, 192 k-points): 23 s on 4 vCPUs (Intel Xeon).", "Together these used 2.9 vCPU-minutes."]}}